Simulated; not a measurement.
{"formula": "CuI", "space_group": "F-43m", "property": "relaxed structure and ground state", "method": {"name": "PBE+D3", "program": "dft", "in_general": "The crystal is relaxed with density functional theory in a plane-wave PAW code, using PBE+D3, with spin. That is PBE, a GGA functional, with the D3(BJ) correction for dispersion forces. DFT starts from a learned potential's guess (PET-MAD or PET-OMat) where that lies near the starting structure, and from the starting structure too where the guess goes far. A few collinear magnetic orders are tried wherever a moment survives, and the relaxation keeps the starting symmetry unless such an order lowers it. All this is at 0 K, for perfectly ordered crystals, without zero-point energy, spin–orbit coupling or a Hubbard U.", "caveats": ["Spin–orbit coupling, which is left out, may narrow this gap. In our tests on 207 iodides, pooled over methods from PBE and r²SCAN to hybrids and G₀W₀, it took 0.2 eV off the gap in the median, and up to 0.5."]}, "values": {"volume_Å3_per_atom": 26.61, "density_g_per_cm3": 5.94, "formation_energy_eV_per_atom": -0.049, "band_gap_eV": 1.25, "least_direct_gap_eV": 1.25, "magnetic_order": "none"}, "structure": {"cell": {"a": 5.971}, "sites": [["Cu", "4a", 0, 0, 0], ["I", "4c", 0.25, 0.25, 0.25]], "relaxed_in": "PBE+D3", "starting_structure": "a measured one from the Crystallography Open Database", "before_relaxation": {"space_group": "F-43m", "cell": {"a": 6.054}, "sites": [["Cu", "4a", 0, 0, 0], ["I", "4c", 0.25, 0.25, 0.25]]}}, "measured": ["Measured at an unlisted temperature: a = 6.054 Å (Hull and Keen, Physical Review B, 1994; COD 9013920). The relaxed volume is 4.1% smaller."], "notes_on_the_results": {"notes": ["Relaxed CuI: space group F-43m, 2 atoms in the primitive cell, 26.61 Å³ per atom, 5.94 g/cm³", "Neighbours: Cu has 4 I at 2.59 Å [CuI₄ tetrahedron]. I has 4 Cu at 2.59 Å.", "Formation energy: −0.049 eV per atom, from fcc Cu (space group Fm-3m) and solid I₂ (space group Cmce).", "Magnetism: no moments. No lower state came from starting with parallel or opposed spins.", "Band gap (PBE+D3): 1.25 eV, direct, at Γ. Spin–orbit coupling, which is left out, may narrow this gap. In our tests on 207 iodides, pooled over methods from PBE and r²SCAN to hybrids and G₀W₀, it took 0.2 eV off the gap in the median, and up to 0.5."]}, "run_times": {"this_calculation": ["PBE+D3 single point, 5 runs: from 1 s (2 atoms, 128 k-points, light settings) to 3 s (2 atoms, 6×6×6 k-mesh, spin-polarised) on 4 vCPUs, summing to 8 s.", "PBE+D3 relaxation (2 atoms, 6×6×6 k-mesh, 5 steps): 4 s on 4 vCPUs (Intel Xeon).", "PBE+D3 single point with band energies, 2 runs (2 atoms, 6×6×6 k-mesh): 1 s (bands at 8 k-points) and 2 s (bands at 45 k-points) on 4 vCPUs (Intel Xeon).", "s-dftd3, D3 dispersion energies at several volumes (2 atoms): 1 s on 4 vCPUs (AMD EPYC).", "Together these used 64 vCPU-seconds."]}}